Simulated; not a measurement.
{"formula": "Na2Ce2Br7", "space_group": "Imm2", "property": "effective masses", "method": {"name": "r²SCAN+U without spin–orbit coupling or phonons, as the bare bands' conductivity masses, averaged over each edge's carriers at 300 K", "program": "The DFT code and BoltzTraP2 26.3.1"}, "notes": ["A carrier's mass is the harmonic mean over directions.", "The distance to the next band is the least at one k-point, among the states within 0.1 eV of the edge.", "The masses are averaged over magnetic domains.", "A density-of-states mass is that of one band with both spins which would hold as many carriers.", "The moments are held in their order, which a real crystal may have lost at 300 K. Another order, even of nearly the same energy, can halve or double a heavy mass.", "Values are capped at 50 mₑ. A heavier mass is only rough, and the interpolation's noise can make it far too light.", "These masses can depend strongly on the U, and with the same U two codes differed by a quarter in one of our tests. Real carriers in such a crystal may hop as small polarons, which are left out.", "Coordinates of k are in the reciprocal axes of the conventional cell.", "The remaining notes are on the crystal's structure and ground state.", "In our tests on UO₂, CeO₂ and CeF₃, the gap in r²SCAN+U was about 1 to 3 eV too narrow (against the measured gaps in Chen and Kaltsoyannis, J. Phys. Chem. C 126, 11426, 2022; Lukens et al., Chemical Science, 2023; and Itoh et al., Journal of Luminescence, 2009).", "r²SCAN+U can choose the wrong magnetic order, or give one to a crystal that really has none."], "caution": "Some of these results are doubtful; see the notes after them.", "structure": {"cell": {"a": 4.333, "b": 15.957, "c": 9.371}, "sites": [["Na", "4d", 0, 0.2345, 0], ["Ce", "2a", 0, 0, 0.2634], ["Ce", "2b", 0, 0.5, 0.1969], ["Br", "2a", 0, 0, 0.927], ["Br", "4d", 0, 0.1077, 0.529], ["Br", "4d", 0, 0.3169, 0.3052], ["Br", "4d", 0, 0.3747, 0.6994]], "relaxed_in": "r²SCAN+U (U = 1 eV on Ce)", "starting_structure": "a calculated one from the Alexandria database"}, "values": {"electron_mass_mₑ": "over 50", "electron_masses_by_direction_mₑ": {"along a": "over 50", "along c": "over 50", "along b": "over 50"}, "electron_density_of_states_mass_mₑ": 17, "effective_density_of_conduction_states_at_300_K_per_cm3": 1.7e+21, "conduction_bottom_at": "near k = (0.28, 0.04, 0.53)", "distance_to_the_next_conduction_band_of_its_spin_eV": 0.09, "distance_to_the_conduction_bottom_of_the_other_spin_eV": 0.37, "hole_mass_mₑ": 44, "hole_masses_by_direction_mₑ": {"along a": 20, "along c": "over 50", "along b": "over 50"}, "hole_density_of_states_mass_mₑ": 15, "effective_density_of_valence_states_at_300_K_per_cm3": 1.5e+21, "valence_top_at": "near k = (0.22, 0.94, 0.06)", "distance_to_the_next_valence_band_of_its_spin_eV": 1.05, "distance_to_the_valence_top_of_the_other_spin_eV": "over 3"}, "ground_state": {"method": "r²SCAN+U", "program": "dft", "energy_above_hull_meV_per_atom": 43, "magnetic_order": "ferromagnetic", "kind_of_order_is_decided_in_this_method": false}, "notes_on_the_results": {"notes": ["Electrons, whose edge lies at a point near k = (0.28, 0.04, 0.53): 70 mₑ along a, 120 along c and 960 along b, with a harmonic mean of 130. Their density-of-states mass, that of one band with both spins which would hold as many carriers as all their valleys do, is 16.7 mₑ. At the edge's own wavevector, the next band of its spin lies 0.37 eV higher. Among the states within 0.1 eV of the edge, that vertical distance falls to about 0.09 eV. The other spin's edge lies about 0.37 eV higher.", "Holes, whose edge lies at a point near k = (0.22, 0.94, 0.06): 19.6 mₑ along a, 85 along c and 170 along b, with a harmonic mean of 43.6. Their density-of-states mass, that of one band with both spins which would hold as many carriers as all their valleys do, is 15.0 mₑ. At the edge's own wavevector, the next band of its spin lies 1.18 eV lower. Among the states within 0.1 eV of the edge, that vertical distance falls to about 1.05 eV. The other spin's edge lies about 3.02 eV lower.", "HSE06 puts the conduction bottom near k = (0, 0, 0.5), so the electrons' masses may differ from these.", "HSE06 puts the valence top at zone-boundary point k = (0.5, 0.5, 0), so the holes' masses may differ from these.", "The gap of these bands, 0.25 eV, is well under HSE06's, 0.83, so their edges may be other states than the real ones, or have other shapes.", "The conduction band may be cerium's 4f, which r²SCAN misplaces.", "The remaining notes are on the crystal's structure and ground state.", "The magnetic order is undecided, since the lowest states are too close to rank with confidence.", "The magnetic order is in doubt, since the runs that ranked the orders may have filled the orbitals differently.", "An order of the f orbitals shifts atoms by up to 0.03 Å, which is averaged out in the structure that is given."], "on_the_method": {"known_error": "We have no test on magnets or on bands as narrow as its electrons' and holes', whose masses depend strongly on the functional and the U, and whose real carriers often hop as small polarons."}}, "run_times": {"this_property": ["r²SCAN+U single point with band energies, 5 runs (11 atoms, 135 k-points, spin-polarised): from 73 s (bands at 64 k-points) to 5.1 min (bands at 320 k-points) on 16 vCPUs, summing to 15 min.", "BoltzTraP2, band interpolation and Boltzmann transport (11 atoms, 6 bands, 200 irreducible k-points): 3 s on 4 vCPUs (AMD EPYC).", "Together these used 4.0 vCPU-hours."]}}